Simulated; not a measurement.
{"what": "The least recoil energy that knocks Cl off a surface, as in sputtering and in the ion step of plasma atomic layer etching", "surface": "bare Cu(100), then modified (added Cl: 16 in the cell, or 15.8 per nm²)", "kick": "It's given to the Cl atom, along the outward normal.", "series": "Other records change the material, its ending, the modifier, its coverage, the kicked atoms or the angle.", "method": "Born–Oppenheimer molecular dynamics in plane-wave PAW DFT, with r²SCAN in VASP, a cutoff of 400 eV and no dipole correction. It has a shifted 2×2 mesh, Gaussian smearing of 0.2 eV, whose free energy it follows, and the PAW files Cl and Cu.", "search": "The kicked atoms are given one common velocity, and the rest start still, at 0 K. Velocity Verlet moves them on VASP's forces, with no thermostat and a time step that keeps each move under about 0.1 Å. As bonds stretch, the electrons are solved again from spin-polarised starts, and a lower state is taken. A trial near the threshold then goes back to about where that state became the lower. The energy that it still gains is added to the outward motion of the kicked atoms and their ligands. A trial ends once the leading atom has turned back, or has come clear, with whatever it carries, by 2.5 Å more than the covalent radii's sum and at least 4 Å, or by 0.8 Å less once it's over the whole slab and pulled by under 0.2 eV/Å. One that does neither in 1.6 ps or 700 steps, or that nears the slab's next image, counts as not leaving. One that is clear counts as leaving if it has energy to spare. That is its kinetic energy along the normal, less the binding that remains and the numerical drift of the total energy, of which a hot molecule, or one with atoms that weren't kicked, is charged only its rise's share. The binding comes from the slab and the fragment calculated apart, each neutral and as it stands. Kicks are tried until one that takes it off and one that doesn't lie within 6%. That assumes that a stronger kick never does less, which can fail where the atom runs into others or can take them with it. Where that seemed likely, a weaker kick was tried too.", "limits": "This is one site and one direction, and counts only the first flight. What leaves is taken to be neutral, and the electrons stay in their lowest state that was found. Their total spin is free to change, which a real flight may be too quick for, and would then cost more. There are no vibrations, which would spread the threshold, and no spin–orbit coupling, which would lower it for a heavy open-shell atom. It isn't the ion energy at which sputtering begins, since an ion passes on only part of its energy, and that has to be turned outwards.", "check_against_measurements": "Three thresholds in r²SCAN were checked against electron-beam damage. A threshold's largest part is the energy to free an atom, which was checked by 24 elements' cohesive energies, without zero-point or spin–orbit terms. In r²SCAN those are a mean of 0.36 eV (6%) off, and the differences between elements 0.51 eV (25%), of which 94% have the right sign. The three thresholds meet the marks that were set beforehand, but those differences miss theirs, of 20%, so a comparison between elemental solids is rough. Its bonds to other elements weren't checked.", "slab": "Cu₈₀Cl₁₆, over 101 Å². The slab was cut from the bulk crystal, with 5 atomic layers. The lowest 2 are held at the bulk's places. The modified layer is the lowest, in r²SCAN+rVV10 in our DFT code, of those that learned potentials proposed after 31,317 trial structures. A plasma leaves a layer that is less ordered, and often thicker. Its lattice is r²SCAN+rVV10's, from our DFT code. Its free atoms were relaxed in r²SCAN in VASP, to a largest force of 0.04 eV/Å.", "threshold_in_r²SCAN": {"eV": 6.25, "between_eV": [6.041, 6.373], "found": "where the spare energy vanishes, by interpolation", "the_Cl_leaves_just_above_it_as": "Cl", "ratio_to_the_frozen_removal_energy": 1.44}, "the_kicked_atoms": {"about": "In r²SCAN, before the kick. Bonds are judged by distance, up to 1.25 times the covalent radii's sum, but none is counted between a compound's cations, and only one for an H on a non-metal. Bader's charges scatter by about 0.1 e between like atoms.", "kicked_mass_Da": 35.5, "depth_of_the_Cl_under_the_highest_atom_Å": 0.52, "bonds_to_the_rest_Å": {"Cl–Cu": [2.14, 2.19]}, "Bader_charges_e": {"the_kicked_Cl": -0.51, "mean_of_the_atoms_that_hold_it": {"Cu": 0.62}}}, "frozen_removal_energy": {"about": "The energy to take the kicked atoms far away with every atom frozen, theirs and the slab's, as single points on the r²SCAN structure. The slab and the free atoms are each neutral, and each the lowest that a few starting spins led to. The other methods start from r²SCAN's electronic states, and only rVV10 has long-range dispersion. Nothing relaxes, so it's more than a desorption energy.", "eV": {"r²SCAN": 4.34, "r²SCAN+rVV10": 4.48, "PBEsol": 4.57, "RPBE": 3.75}, "the_methods": "agree that it costs energy", "spread_eV": 0.82, "spread_%_of_r²SCAN's": 19.0, "moments_in_r²SCAN_μB": {"free Cl": 1, "the slab that is left": 0.0}}, "trials_in_r²SCAN": [{"kick_eV": 6.041, "outcome": "Cl comes clear, but would fall back", "after_fs": 231, "steps_calculated": 82, "highest_rise_Å": 5.49, "kinetic_energy_along_the_normal_eV": 0.08, "binding_that_remains_eV": 0.7, "spare_eV": -0.54, "gained_by_changes_of_spin_state_eV": 0.05, "drift_of_the_total_energy_%_of_the_kick": -1.5}, {"kick_eV": 6.373, "outcome": "Cl leaves", "after_fs": 142, "steps_calculated": 65, "highest_rise_Å": 5.06, "kinetic_energy_along_the_normal_eV": 0.85, "binding_that_remains_eV": 0.58, "spare_eV": 0.32, "gained_by_changes_of_spin_state_eV": 0.04, "drift_of_the_total_energy_%_of_the_kick": -0.8}], "the_slowest_flight_that_left": {"about": "In r²SCAN, after the kick of 6.373 eV. The rise, the kinetic energy and the pull are along the normal, for the centre of mass of the kicked atoms with any ligands that hung on them, less any that have broken away. Their moment is that within the PAW spheres, which hold only part of it.", "columns": ["fs", "rise_Å", "kinetic_energy_eV", "the_cell's_potential_energy_eV", "pull_back_eV_per_Å", "moment_μB"], "rows": [[8.97, 0.53, 6.21, 0.15, 0.71, 0.0], [18.42, 1.06, 5.59, 0.69, 1.58, 0.0], [26.75, 1.51, 4.8, 1.32, 1.98, 0.0], [37.6, 2.03, 3.77, 2.09, 1.94, 0.0], [49.63, 2.54, 2.83, 2.74, 1.7, 0.0], [63.05, 3.03, 2.1, 3.25, 1.29, 0.0], [80.55, 3.57, 1.5, 3.7, 0.95, 0.27], [97.05, 4.01, 1.2, 3.94, 0.6, 0.33], [117.64, 4.51, 1.0, 4.12, 0.35, 0.38], [142.35, 5.06, 0.85, 4.19, 0.18, 0.41]], "hardest_pull_eV_per_Å": 2.0, "at_a_rise_of_Å": 1.77, "as_Cl_comes_clear": {"angle_from_the_normal_deg": 41, "kinetic_energy_of_its_sideways_motion_eV": 0.63, "kinetic_energy_of_the_slab_eV": 0.66, "largest_move_of_an_atom_of_the_slab_Å": 1.0}}, "least_energy_of_a_particle_that_could_give_the_kick": {"about": "By the kinematics of one elastic head-on collision, from the r²SCAN threshold. They hold only for one direct hit from behind the atom, as by an electron that has crossed a thin foil, and aren't thresholds for a plasma's ions.", "an_ion_eV": {"He": 17.1, "Ne": 6.76, "Ar": 6.27, "Kr": 7.48, "Xe": 9.33}, "an_electron_keV": 92.6}, "tests_of_the_method": {"The frozen removal energy in r²SCAN on a Γ-centred 3×3 mesh": {"eV": 4.34, "difference_eV": 0.01, "difference_%": 0.1}}, "structure": {"about": "In Å, with atoms counted from 0.", "cell": [[10.07, 0.0, 0.0], [0.0, 10.07, 0.0], [0.0, 0.0, 26.7]], "symbols": ["Cu", "Cu", "Cu", "Cu", "Cu", "Cu", "Cu", "Cu", "Cu", "Cu", "Cu", "Cu", "Cu", "Cu", "Cu", "Cu", "Cu", "Cu", "Cu", "Cu", "Cu", "Cu", "Cu", "Cu", "Cu", "Cu", "Cu", "Cu", "Cu", "Cu", "Cu", "Cu", "Cu", "Cu", "Cu", "Cu", "Cu", "Cu", "Cu", "Cu", "Cu", "Cu", "Cu", "Cu", "Cu", "Cu", "Cu", "Cu", "Cu", "Cu", "Cu", "Cu", "Cu", "Cu", "Cu", "Cu", "Cu", "Cu", "Cu", "Cu", "Cu", "Cu", "Cu", "Cu", "Cu", "Cu", "Cu", "Cu", "Cu", "Cu", "Cu", "Cu", "Cu", "Cu", "Cu", "Cu", "Cu", "Cu", "Cu", "Cu", "Cl", "Cl", "Cl", "Cl", "Cl", "Cl", "Cl", "Cl", "Cl", "Cl", "Cl", "Cl", "Cl", "Cl", "Cl", "Cl"], "positions": [[1.259, 1.259, 2.0], [1.259, 3.776, 2.0], [1.259, 6.294, 2.0], [1.259, 8.811, 2.0], [3.776, 1.259, 2.0], [3.776, 3.776, 2.0], [3.776, 6.294, 2.0], [3.776, 8.811, 2.0], [6.294, 1.259, 2.0], [6.294, 3.776, 2.0], [6.294, 6.294, 2.0], [6.294, 8.811, 2.0], [8.811, 1.259, 2.0], [8.811, 3.776, 2.0], [8.811, 6.294, 2.0], [8.811, 8.811, 2.0], [2.518, 2.518, 3.78], [2.518, 5.035, 3.78], [2.518, 7.552, 3.78], [2.518, 0.0, 3.78], [5.035, 2.518, 3.78], [5.035, 5.035, 3.78], [5.035, 7.552, 3.78], [5.035, 0.0, 3.78], [7.552, 2.518, 3.78], [7.552, 5.035, 3.78], [7.552, 7.552, 3.78], [7.552, 0.0, 3.78], [0.0, 2.518, 3.78], [0.0, 5.035, 3.78], [0.0, 7.552, 3.78], [0.0, 0.0, 3.78], [3.795, 3.777, 5.603], [3.783, 6.276, 5.543], [3.757, 8.84, 5.585], [3.762, 1.273, 5.607], [6.31, 3.762, 5.621], [6.309, 6.288, 5.597], [6.283, 8.825, 5.584], [6.3, 1.258, 5.626], [8.813, 3.768, 5.621], [8.802, 6.287, 5.58], [8.798, 8.836, 5.583], [8.796, 1.271, 5.625], [1.252, 3.789, 5.589], [1.276, 6.291, 5.558], [1.255, 8.832, 5.576], [1.259, 1.277, 5.599], [5.086, 5.032, 7.412], [5.026, 7.524, 7.326], [4.993, -0.035, 7.345], [5.042, 2.519, 7.427], [7.583, 5.061, 7.447], [7.564, 7.546, 7.37], [7.518, 0.017, 7.428], [7.57, 2.539, 7.478], [-0.004, 5.068, 7.407], [0.018, 7.538, 7.293], [-0.059, -0.023, 7.341], [0.027, 2.566, 7.428], [2.535, 5.064, 7.386], [2.551, 7.57, 7.332], [2.487, -0.02, 7.432], [2.524, 2.575, 7.373], [6.246, 6.432, 9.201], [2.456, 6.94, 11.377], [3.825, 4.322, 13.969], [6.244, 3.886, 9.307], [8.917, 6.432, 9.215], [4.732, 12.098, 12.738], [6.359, 3.562, 14.042], [8.945, 3.874, 9.313], [1.324, 6.438, 9.105], [3.824, 8.726, 9.181], [0.709, 4.024, 13.4], [1.35, 3.915, 9.152], [3.764, 6.287, 9.141], [1.406, 11.483, 13.312], [-1.112, 2.079, 13.608], [3.771, 3.799, 9.149], [7.557, 5.457, 10.865], [1.047, 10.696, 9.171], [7.615, 2.062, 9.828], [2.368, 12.905, 14.781], [10.591, 3.497, 11.151], [3.248, 10.453, 12.498], [7.554, 8.758, 9.38], [-0.363, 10.323, 12.762], [4.598, 7.443, 11.04], [0.359, 7.48, 10.831], [5.609, 5.559, 14.261], [-1.256, 4.041, 14.55], [2.103, 5.907, 13.396], [4.596, 10.861, 9.437], [4.506, 13.803, 11.254], [-3.478, 1.415, 13.859]], "held_atoms": [0, 1, 2, 3, 4, 5, 6, 7, 8, 9, 10, 11, 12, 13, 14, 15, 16, 17, 18, 19, 20, 21, 22, 23, 24, 25, 26, 27, 28, 29, 30, 31], "kicked_atoms": [90], "direction_of_the_kick": [0, 0, 1], "moves_of_over_0.2_Å_by_the_end_of_the_trial_at_6.373_eV": {"Cu 66": [0.13, 0.01, 0.23], "Cu 69": [-0.1, 0.21, 0.1], "Cu 70": [-0.05, 0.21, 0.98], "Cl 90": [-0.39, -2.0, 5.06], "Cl 91": [-0.21, 0.22, -0.19], "Cl 92": [0.42, 0.04, 0.06], "Cl 95": [-0.08, 0.41, 0.15]}}, "run_times": ["r²SCAN relaxation in VASP, 2 runs (96 atoms): 2,615 to 3,952 s each on 32 vCPUs (AMD EPYC, Intel Xeon).", "single point in VASP (r²SCAN), 6 runs (95 to 96 atoms): 504 to 3,684 s each on 32 vCPUs (AMD EPYC, Intel Xeon).", "single points of a free atom or molecule in VASP, in several spin states (r²SCAN) (1 atoms): 31 s on 16 vCPUs (AMD EPYC).", "a leg of a r²SCAN trajectory in VASP, 13 runs (96 atoms): 4,586 to 25,175 s each on 32 vCPUs (AMD EPYC, Intel Xeon).", "single points in VASP (r²SCAN, r²SCAN+rVV10, PBEsol, RPBE), 2 runs (95 to 96 atoms): 1,102 to 1,478 s each on 32 vCPUs (AMD EPYC).", "single points of a free atom or molecule in VASP, in several spin states (r²SCAN, r²SCAN+rVV10, PBEsol, RPBE) (1 atoms): 41 s on 16 vCPUs (AMD EPYC).", "r²SCAN single point in VASP, with Bader's charges by critic2 (96 atoms): 770 s on 32 vCPUs (AMD EPYC)."]}